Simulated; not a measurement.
{"formula": "TiNbAu6", "space_group": "C2/m", "property": "electric field gradients and quadrupole couplings", "method": {"name": "r²SCAN", "program": "dft", "known_error": "These runs use the DFT code's usual PAW data, as the ground state did."}, "notes": ["The gradients are for atoms at rest. Vzz is the tensor's principal value of largest size. A coupling is the size of eQVzz/h, for the isotope's tabulated quadrupole moment Q (Stone, IAEA, INDC(NDS)-0833, 2021). A site's number counts its element's sites in the structure's order.", "Spin–orbit coupling is left out, which can move the gradients at and beside Au. In our tests it moved some heavy elements' by next to nothing, and Bi's in Bi₂Se₃ by over half.", "The gradients are those of the magnetic state, whose order, uneven filling of the orbitals or slight distortion can give a site a gradient or an asymmetry that the structure's symmetry forbids. Where it makes a site's atoms differ, the largest is given. An NQR line leaves out the hyperfine field of that order, which would split it."], "caution": "Some of these results are doubtful; see the notes after them.", "values": {"sites": {"Ti": {"Vzz_1e21_V_per_m2": 3.34, "asymmetry": 0.04, "isotope": "49Ti", "quadrupole_coupling_size_MHz": 19.9, "highest_NQR_line_MHz": 4.27}, "Nb": {"Vzz_1e21_V_per_m2": 6.78, "asymmetry": 0.08, "isotope": "93Nb", "quadrupole_coupling_size_MHz": 52.4, "highest_NQR_line_MHz": 8.74}, "Au1": {"Vzz_1e21_V_per_m2": -5.1, "asymmetry": 0.43, "Vzz_axis": "at 57° to its shortest bond (to Ti)", "isotope": "197Au", "quadrupole_coupling_size_MHz": 67.4, "highest_NQR_line_MHz": 34.7}, "Au2": {"Vzz_1e21_V_per_m2": 7.44, "asymmetry": 0.1, "Vzz_axis": "at 48° to its shortest bond (to Au)", "isotope": "197Au", "quadrupole_coupling_size_MHz": 98.4, "highest_NQR_line_MHz": 49.3}, "Au3": {"Vzz_1e21_V_per_m2": -3.53, "asymmetry": 0.14, "Vzz_axis": "at 36° to its shortest bond (to Au)", "isotope": "197Au", "quadrupole_coupling_size_MHz": 46.6, "highest_NQR_line_MHz": 23.4}}}, "structure": {"cell": {"a": 8.652, "b": 4.285, "c": 8.647, "beta": 120.72}, "sites": [["Ti", "2a", 0, 0, 0], ["Nb", "2d", 0, 0.5, 0.5], ["Au", "4i", 0.1239, 0, 0.372], ["Au", "4i", 0.2492, 0, 0.7489], ["Au", "4i", 0.3742, 0, 0.1226]], "relaxed_in": "r²SCAN", "starting_structure": "a calculated one from the Alexandria database"}, "ground_state": {"method": "r²SCAN", "program": "dft", "energy_above_hull_meV_per_atom": 83, "magnetic_order": "antiferromagnetic", "kind_of_order_is_decided_in_this_method": false}, "notes_on_the_results": {"notes": ["By Löwdin's projections in the DFT code, Au1's d orbitals hold 9.60 electrons, and dxy + dx²−y² − (dxz + dyz)/2 − dz² is +0.04, with z along the axis of Vzz; Au2's d orbitals hold 9.67 electrons, and dxy + dx²−y² − (dxz + dyz)/2 − dz² is −0.03, with z along the axis of Vzz; Au3's d orbitals hold 9.63 electrons, and dxy + dx²−y² − (dxz + dyz)/2 − dz² is +0.03, with z along the axis of Vzz. These counts move charge from anions to cations, so they compare only between sites with like neighbours, and to about 0.03 electron. A positive imbalance makes Vzz more positive, but uneven p orbitals, which aren't counted, often outweigh it.", "The gradient at Au1, Au2 and Au3 is less sure than the known error says. Those of linear gold(I) were 11 to 38% too small, and those of square-planar gold(III) up to 1.9 mm/s off, most of all where the measured one is near zero.", "At Ti and Nb, a coarser mesh of k-points may change the gradient by up to a quarter, or by 0.04 × 10²¹ V/m² where it is small.", "The remaining notes are on the crystal's structure and ground state.", "Only some starts reach its moments, and DFT often gives such a metal moments that the real one lacks, so this one's may not be real."]}, "run_times": {"this_property": ["r²SCAN single point with electric field gradients (16 atoms, 792 k-points, spin-polarised): 3.8 min on 16 vCPUs (Intel Xeon).", "r²SCAN single point with electric field gradients on a coarser k-mesh as a check (16 atoms, 336 k-points, spin-polarised): 2.7 min on 16 vCPUs (Intel Xeon).", "r²SCAN single point (16 atoms, 360 k-points, spin-polarised): 2.3 min on 16 vCPUs (Intel Xeon).", "Together these used 2.3 vCPU-hours."]}}